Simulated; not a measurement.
{"material": "amorphous SiO₂/largely crystalline HfO₂ with an oxide layer of 50% Lu and 50% Nd", "family": "dipole layers between amorphous silica and largely crystalline hafnia", "design": {"dopant": "Lu", "codopant": "Nd", "share": 50}, "added_cations_1e14_per_cm2": {"Lu": 3.63, "Nd": 3.63}, "method": "Learned potentials made this structure. NEP89 quenched the two films, and PET-MAD relaxed them, and then, with every mass set to 25 u, melted the middle of the stack at 5000 K, held it at 3200 K for 4.5 ps, cooled it to 1400 K in 9 ps and then to 100 K, and relaxed it. r²SCAN in our DFT code at 500 eV (PAW, Γ point, dipole correction) then relaxed it for up to 12 steps, towards 0.12 eV/Å. Atoms tagged 0 stayed where the potentials put them, and those tagged 2 moved as one body. The undoped stacks' and crystalline oxides' values were calculated beforehand in our DFT code, with the same PAW files. A threshold shift is the vacuum step of a blank, which is the same stack with a layer of HfO₂, less this stack's. The learned potential is poor for open 4f shells, so it melted La in place of Nd, and only the DFT relaxation tells the two apart. There Nd is trivalent, with its 4f electrons held in the core, so their levels are left out of the gap.", "check_against_measurements": "This method missed its check: for six elements, differences between mean shifts were 0.32 V off, where 0.25 was allowed and predicting no change gives 0.44. That supports a large change's direction, and not its size. The other quantities are unchecked. No measured shift was compared for Lu. No measured shift was compared for Nd.", "limits": "There is no silicon channel, gate metal or fixed charge, and the layer was put at the interface by hand. The potentials have no explicit long-range electrostatics. PET-MAD's energies favour large dipoles more than r²SCAN's do, so it probably exaggerates differences between layers. The slab's free faces can set its gap. The melt's height is fixed by an assumed volume for each oxide, which the added thickness mostly repeats.", "note": "This is one small glass. Its step scatters from glass to glass by 0.6 to 1.2 V, depending on the layer, so only the mean of many is a prediction. A state's shares are as our DFT code divides it among the atoms, and another division would give other shares.", "caution": "Some of these results are doubtful; see the notes after them.", "zero_of_the_shifts": "The blank only adds HfO₂ to HfO₂, which should shift nothing, yet its vacuum step lies 0.26 ± 0.05 V from that of the stack with no layer, for an unknown cause. So the zero of these shifts is unsure by about that much, and those from the blank were mostly more negative than the measured ones.", "threshold_shift_of_all_cells_V": {"mean": -0.295, "standard_error": 0.064, "cells": 128, "mean_from_the_stack_with_no_layer": -0.03}, "r2SCAN": {"vacuum_step_hafnia_less_silica_eV": -0.807, "slab_gap_eV": 3.69, "highest_filled_state_shares": {"Si": 0.04, "O": 0.93, "Hf": 0.0, "Nd": 0.0, "Lu": 0.02}, "lowest_empty_state_shares": {"Si": 0.0, "O": 0.5, "Hf": 0.5, "Nd": 0.0, "Lu": 0.0}, "threshold_shift_V": -0.353, "largest_force_left_eV_per_angstrom": 0.112, "dopants": {"Lu": {"effective_coordination_number": 4.85, "oxygen_bond_angstrom": 2.184, "share_of_its_oxygens_on_Si": 0.72, "share_of_its_oxygens_on_Hf": 0.33}, "Nd": {"effective_coordination_number": 6.05, "oxygen_bond_angstrom": 2.404, "share_of_its_oxygens_on_Si": 0.31, "share_of_its_oxygens_on_Hf": 0.73}}, "Si_O_Si_bridges": 40, "oxygens_on_one_Si": 16, "O_O_bonds": 0}, "structure_from_the_learned_potentials": {"cell_angstrom": [10.5, 10.5, 30.0], "elements": "Si Si O O Si O Si O Si Si O O O O O O Si O O Si O O Si O O O O O Si O O O O Si O O Si Si O O Si O Si Si O O Si Si O O O O O O Si O O O O O O O Si O O Si O Si Si O O Si O O O O O O Hf O Hf O O O Hf O O O O O O O Hf O O Hf O O O Hf O Hf Hf Hf Hf O Hf O Hf Hf O Hf O O O O O Hf O O Hf Hf O O Hf Hf O O O O O O O O O Hf Hf O O O Hf O Hf Hf O Nd O O O Lu Lu Lu Nd O O O Lu O O Nd O O O Nd", "tags": "01010000111000011101111001001111111001100001110001010110001110011110111022211112211121111122122211112122122121122121211221212111121112221121111211111111111111111111", "positions_angstrom": [[4.026, 0.804, 6.361], [7.839, 2.92, 12.319], [7.85, 9.579, 5.515], [7.48, 6.16, 10.844], [6.425, 9.243, 6.272], [7.815, 1.216, 8.729], [9.622, 6.257, 6.19], [5.628, 2.714, 9.008], [6.484, 9.281, 10.572], [2.679, 2.526, 10.975], [1.73, 5.023, 15.575], [0.784, 2.546, 5.67], [5.471, 4.987, 5.721], [0.204, 5.222, 5.49], [9.85, 6.064, 7.809], [2.871, 9.324, 12.05], [6.601, 1.669, 9.716], [6.255, 9.106, 12.138], [6.724, 6.075, 7.782], [6.466, 6.399, 9.458], [10.138, 4.334, 9.784], [3.646, 3.733, 10.498], [0.069, 4.139, 11.326], [9.876, 7.841, 5.843], [8.093, 5.905, 5.68], [2.818, 6.56, 11.857], [2.8, 4.302, 5.609], [1.184, 4.244, 7.683], [7.104, 5.845, 12.43], [5.875, 0.272, 10.188], [1.42, 6.197, 9.605], [2.231, 1.942, 9.52], [8.047, 6.256, 16.215], [4.66, 3.996, 9.305], [5.403, 5.298, 9.879], [3.598, 0.368, 7.894], [8.024, 10.09, 8.638], [1.39, 6.655, 11.206], [5.671, 6.232, 13.037], [4.524, 2.376, 6.205], [1.084, 0.961, 5.973], [5.212, 10.276, 5.888], [9.383, 9.387, 6.085], [8.14, 7.298, 14.97], [9.427, 3.403, 12.268], [3.315, 1.558, 12.026], [1.238, 4.073, 6.071], [2.177, 0.593, 8.683], [4.113, 4.438, 7.862], [4.672, 6.594, 15.944], [6.049, 7.687, 5.874], [5.865, 7.9, 9.864], [2.629, 0.649, 5.492], [8.05, 9.395, 10.098], [9.826, 9.447, 15.364], [6.734, 9.429, 7.875], [9.28, 9.691, 7.69], [1.032, 0.646, 7.561], [7.274, 2.528, 10.893], [1.806, 9.897, 9.702], [0.337, 5.606, 11.975], [10.432, 10.447, 5.392], [4.257, 4.004, 6.304], [8.192, 6.423, 13.54], [7.07, 4.234, 12.876], [1.47, 9.559, 11.261], [0.695, 8.121, 11.259], [0.467, 5.274, 8.703], [2.363, 3.597, 15.069], [1.326, 3.204, 11.562], [0.641, 0.188, 12.083], [6.55, 6.152, 6.188], [5.496, 9.79, 23.796], [7.962, 8.371, 22.454], [2.947, 9.914, 23.91], [6.579, 10.203, 20.075], [9.638, 6.563, 18.939], [0.197, 1.192, 21.92], [2.715, 10.036, 18.215], [10.47, 9.941, 23.953], [9.798, 1.367, 23.6], [6.607, 8.182, 18.024], [0.17, 8.191, 21.857], [4.049, 8.359, 17.906], [9.565, 4.704, 23.467], [6.663, 4.952, 18.318], [6.951, 8.368, 15.042], [3.541, 10.211, 16.305], [3.826, 2.946, 20.27], [0.186, 4.836, 21.805], [3.058, 6.571, 23.837], [7.986, 4.519, 22.283], [4.855, 1.57, 16.279], [0.562, 3.03, 23.746], [8.431, 6.397, 23.928], [6.718, 9.975, 22.227], [0.683, 10.238, 15.003], [1.456, 1.178, 18.17], [5.436, 4.919, 21.791], [0.149, 4.829, 19.687], [5.526, 1.315, 21.991], [5.207, 8.204, 19.672], [4.201, 8.253, 23.348], [1.891, 3.026, 22.221], [7.747, 9.982, 18.089], [2.714, 8.28, 21.934], [1.603, 9.977, 22.303], [6.069, 3.18, 16.267], [4.253, 1.067, 23.601], [7.682, 3.216, 17.698], [1.387, 6.524, 20.14], [9.623, 8.046, 23.505], [0.371, 6.457, 23.809], [6.994, 6.799, 20.301], [2.792, 4.818, 21.993], [1.402, 8.468, 17.997], [5.779, 1.757, 24.608], [2.56, 2.908, 18.503], [8.271, 1.356, 18.148], [8.649, 2.977, 24.309], [6.927, 6.345, 22.41], [5.138, 4.531, 19.724], [8.037, 0.887, 22.879], [1.224, 3.047, 20.208], [4.321, 4.954, 23.502], [7.741, 6.553, 18.419], [3.951, 4.348, 18.107], [4.063, 1.378, 18.213], [9.101, 3.744, 19.114], [3.477, 3.031, 23.671], [1.324, 9.93, 20.223], [6.283, 2.702, 19.37], [4.341, 6.437, 19.645], [5.55, 6.783, 23.784], [2.731, 1.162, 22.079], [1.684, 6.481, 22.239], [5.041, 1.272, 19.985], [4.006, 9.926, 19.844], [6.009, 4.31, 24.288], [5.402, 8.347, 21.713], [5.064, 8.61, 16.135], [9.157, 9.438, 19.475], [0.295, 8.253, 19.633], [6.838, 2.824, 23.369], [6.211, 10.477, 16.658], [2.8, 6.311, 17.598], [8.8, 10.211, 14.358], [8.931, 3.458, 16.167], [4.505, 8.946, 14.241], [6.696, 10.322, 13.91], [4.344, 7.83, 12.453], [5.358, 4.879, 14.9], [10.174, 1.263, 19.585], [5.088, 1.139, 14.384], [2.941, 2.61, 16.267], [1.066, 2.802, 14.387], [10.151, 1.22, 13.593], [1.286, 4.479, 18.112], [3.698, 3.933, 14.231], [10.035, 4.818, 14.976], [7.899, 1.664, 13.274], [9.699, 7.84, 14.969], [9.205, 9.497, 16.848], [2.895, 0.292, 13.891]]}, "structure_after_r2SCAN": {"cell_angstrom": [10.5, 10.5, 30.0], "elements": "Si Si O O Si O Si O Si Si O O O O O O Si O O Si O O Si O O O O O Si O O O O Si O O Si Si O O Si O Si Si O O Si Si O O O O O O Si O O O O O O O Si O O Si O Si Si O O Si O O O O O O Hf O Hf O O O Hf O O O O O O O Hf O O Hf O O O Hf O Hf Hf Hf Hf O Hf O Hf Hf O Hf O O O O O Hf O O Hf Hf O O Hf Hf O O O O O O O O O Hf Hf O O O Hf O Hf Hf O Nd O O O Lu Lu Lu Nd O O O Lu O O Nd O O O Nd", "tags": "01010000111000011101111001001111111001100001110001010110001110011110111022211112211121111122122211112122122121122121211221212111121112221121111211111111111111111111", "positions_angstrom": [[4.026, 0.804, 6.361], [7.894, 2.867, 12.309], [7.85, 9.579, 5.515], [7.576, 6.107, 10.701], [6.425, 9.243, 6.272], [7.815, 1.216, 8.729], [9.622, 6.257, 6.19], [5.628, 2.714, 9.008], [6.496, 9.282, 10.56], [2.712, 2.511, 10.974], [2.045, 5.06, 15.391], [0.784, 2.546, 5.67], [5.471, 4.987, 5.721], [0.204, 5.222, 5.49], [9.85, 6.064, 7.809], [2.968, 9.268, 11.893], [6.589, 1.65, 9.708], [6.314, 9.117, 12.12], [6.724, 6.075, 7.782], [6.481, 6.384, 9.428], [10.124, 4.329, 9.761], [3.657, 3.738, 10.502], [0.088, 4.112, 11.281], [9.876, 7.841, 5.843], [8.093, 5.905, 5.68], [2.811, 6.483, 11.862], [2.8, 4.302, 5.609], [1.184, 4.244, 7.683], [7.23, 5.799, 12.289], [5.859, 0.246, 10.141], [1.408, 6.191, 9.617], [2.265, 1.936, 9.514], [8.432, 6.206, 15.959], [4.662, 4.0, 9.308], [5.398, 5.312, 9.873], [3.598, 0.368, 7.894], [8.024, 10.09, 8.638], [1.389, 6.637, 11.217], [5.832, 6.238, 12.907], [4.524, 2.376, 6.205], [1.084, 0.961, 5.973], [5.212, 10.276, 5.888], [9.383, 9.387, 6.085], [8.404, 7.24, 14.709], [9.468, 3.375, 12.228], [3.339, 1.552, 12.025], [1.238, 4.073, 6.071], [2.177, 0.593, 8.683], [4.113, 4.438, 7.862], [4.953, 6.47, 15.845], [6.049, 7.687, 5.874], [5.87, 7.877, 9.888], [2.629, 0.649, 5.492], [8.06, 9.387, 10.088], [10.092, 9.343, 15.163], [6.734, 9.429, 7.875], [9.28, 9.691, 7.69], [1.032, 0.646, 7.561], [7.287, 2.439, 10.913], [1.766, 9.876, 9.655], [0.349, 5.562, 11.986], [10.432, 10.447, 5.392], [4.257, 4.004, 6.304], [8.399, 6.33, 13.314], [7.121, 4.204, 12.793], [1.512, 9.54, 11.227], [0.715, 8.108, 11.288], [0.467, 5.274, 8.703], [2.625, 3.609, 14.867], [1.336, 3.182, 11.506], [0.751, 0.187, 12.081], [6.55, 6.152, 6.188], [5.82, 9.683, 23.478], [8.286, 8.264, 22.135], [3.271, 9.807, 23.591], [6.9, 10.102, 19.751], [9.907, 6.438, 18.697], [0.501, 1.079, 21.591], [2.97, 9.932, 18.006], [10.794, 9.834, 23.634], [10.122, 1.26, 23.281], [6.862, 8.095, 17.73], [0.488, 8.073, 21.537], [4.29, 8.274, 17.688], [9.889, 4.598, 23.148], [7.068, 4.821, 18.004], [7.165, 8.242, 14.794], [3.798, 10.141, 16.102], [4.171, 2.857, 19.987], [0.507, 4.74, 21.491], [3.382, 6.464, 23.519], [8.31, 4.412, 21.964], [5.088, 1.487, 16.029], [0.886, 2.923, 23.428], [8.755, 6.29, 23.609], [7.042, 9.868, 21.908], [0.92, 10.216, 14.91], [1.733, 1.098, 17.881], [5.774, 4.793, 21.468], [0.441, 4.708, 19.388], [5.85, 1.208, 21.672], [5.503, 8.089, 19.384], [4.525, 8.146, 23.029], [2.215, 2.919, 21.902], [8.028, 9.886, 17.831], [3.038, 8.173, 21.615], [1.927, 9.87, 21.985], [6.37, 3.039, 15.986], [4.577, 0.96, 23.282], [8.057, 3.083, 17.304], [1.708, 6.425, 19.812], [9.947, 7.939, 23.186], [0.695, 6.35, 23.49], [7.296, 6.703, 19.988], [3.116, 4.712, 21.674], [1.674, 8.339, 17.694], [6.103, 1.65, 24.29], [2.858, 2.817, 18.228], [8.668, 1.216, 17.714], [8.973, 2.87, 23.99], [7.251, 6.238, 22.091], [5.503, 4.396, 19.381], [8.361, 0.78, 22.56], [1.54, 2.932, 19.915], [4.645, 4.847, 23.183], [8.035, 6.48, 18.098], [4.293, 4.22, 17.798], [4.32, 1.265, 17.956], [9.475, 3.524, 18.782], [3.802, 2.924, 23.352], [1.638, 9.815, 19.895], [6.611, 2.543, 18.988], [4.679, 6.298, 19.33], [5.874, 6.676, 23.466], [3.055, 1.055, 21.76], [2.009, 6.374, 21.921], [5.356, 1.174, 19.682], [4.321, 9.834, 19.604], [6.334, 4.203, 23.97], [5.731, 8.239, 21.41], [5.275, 8.49, 15.913], [9.473, 9.405, 19.202], [0.569, 8.14, 19.317], [7.163, 2.717, 23.05], [6.493, 10.382, 16.307], [3.116, 6.21, 17.419], [9.041, 10.187, 14.259], [9.232, 3.402, 15.75], [4.502, 8.711, 14.104], [6.93, 10.301, 13.864], [4.417, 7.724, 12.274], [5.617, 4.793, 14.734], [10.487, 1.174, 19.266], [5.208, 1.023, 14.148], [3.191, 2.552, 16.011], [1.276, 2.897, 14.228], [10.317, 1.303, 13.595], [1.611, 4.404, 17.85], [3.947, 3.924, 14.009], [10.39, 4.91, 14.682], [8.025, 1.645, 13.289], [9.972, 7.779, 14.591], [9.436, 9.161, 16.628], [3.063, 0.108, 13.784]]}, "notes_on_the_results": {"known_limit": "Where our DFT code holds a lanthanide's 4f shell in the core, it uses pslibrary's PAW files with an added f projector. That projector was set by agreement with VASP, so a repeat in VASP isn't wholly independent. "}, "run_times": ["melt and quench of 2 cells with the learned potential PET-MAD, 64 runs (164 atoms): 2,451 to 6,297 s each on 4 vCPUs (AMD EPYC, Intel Xeon).", "r²SCAN relaxation in our DFT code, 128 runs (164 atoms): 128 to 1,250 s each on 16 vCPUs (AMD EPYC, Intel Xeon).", "HSE06 single point in our DFT code, 4 runs (164 atoms): 422 to 1,020 s each on 16 vCPUs (AMD EPYC, Intel Xeon)."]}